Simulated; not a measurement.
{"formula": "Sr2GaNbO6", "space_group": "I4/m", "property": "point defect", "of": {"defect": "Nb on Ga's site"}, "method": {"name": "DD-RSH-CAM supercell at one k-point, with the atoms held where r²SCAN left them after a search in PBEsol, and corrected for its size", "program": "VASP 6.6.1, with our DFT code for the band gap and the permittivities, and pydefect 0.10.1 for the correction", "known_error": "This sort of defect wasn't checked systematically, but donors' levels deeper than 0.1 eV were 0.4 eV from measured ones on average, and anion vacancies' 0.2 eV."}, "notes": ["Charges from +2 to −4 were calculated, in a supercell of 60 atoms whose images lie 9.6 Å apart. There, at one mean-value k-point, away from Γ, VASP relaxed 27 defect structures with PBEsol, and then, with r²SCAN, the best at each charge that the defect held. A relaxation stops, often at its first step in the second functional, once it is predicted to gain under 4 meV more in the first or 8 meV in the second, and that gain is counted. One that runs out of steps may have up to 50 meV left. The size correction (after Kumagai and Oba) uses a static permittivity of 28 to 31 by axis.", "Each charge's spin was chosen at a k-point that splits degenerate levels, and in PBEsol unless another came close there, so a higher one may be the true one. Only the nearest neighbours are listed, so longer bonds may be left out.", "The remaining notes are on the crystal's structure and ground state.", "In a wide-gap oxide of Ti, V, Nb, Ta, Mo or W, the gap in r²SCAN is typically 0 to 15% below the measured edge of absorption, by our tests."], "caution": "Some of these results are doubtful; see the notes after them.", "values": {"host_band_gap_eV": 6.12, "stable_charges": null, "transition_levels": [{"charges": "+2/+1", "above_valence_band_eV": null, "below_conduction_band_eV": null}, {"charges": "+1/0", "above_valence_band_eV": null, "below_conduction_band_eV": null}, {"charges": "0/-1", "above_valence_band_eV": null, "below_conduction_band_eV": null}]}, "structure": {"cell": {"a": 5.562, "c": 7.929}, "sites": [["Sr", "4d", 0, 0.5, 0.25], ["Ga", "2a", 0, 0, 0], ["Nb", "2b", 0, 0, 0.5], ["O", "4e", 0, 0, 0.2501], ["O", "8h", 0.2218, 0.2779, 0]], "relaxed_in": "r²SCAN", "starting_structure": "a calculated one from the Materials Cloud three-dimensional crystals database, as copied in the data set Massive Atomic Diversity"}, "ground_state": {"method": "r²SCAN", "program": "our DFT code", "energy_above_hull_meV_per_atom": 0, "magnetic_order": "none"}, "notes_on_the_results": {"notes": ["VASP then ran DD-RSH-CAM on seven of the defect's structures and on the perfect cell, with the atoms held. Those are the states that were stable in r²SCAN or might become so, with any other spin that lay lowest in PBEsol but that neither of the two could hold, and the hybrid hasn't tested any other charge. The valence-band top is the perfect cell's highest level, moved by r²SCAN's step from its k-point to the true top, and the gap of 6.1 eV is DD-RSH-CAM's by our DFT code. DD-RSH-CAM's share of exact exchange falls from 100% at short range to 23% at long range, which is the inverse of the crystal's electronic permittivity, and is half way between at 0.3 Å. Where a band edge is made of d levels whose shell isn't full, DD-RSH-CAM's gap can be far too wide: by 1 to 3 eV in the monoxides from MnO to NiO (Liu et al., 2020, J. Phys.: Condens. Matter 32, 015502). In our tests it is 0.7 eV too wide in TiO₂, whose shell is empty, and in LiCoO₂, whose cobalt has no moment, it is 6.5 eV where HSE06 gives 4.2.", "The study in r²SCAN has these doubts. At a charge of −4, but for the move of the conduction-band bottom to HSE06's, electrons are bound hardly more deeply than in the perfect crystal, if at all, and may lie on the host. So that charge isn't counted. The charge −2 misses being stable by 0.24 eV. But its electron is taken to move with the conduction-band bottom from r²SCAN to HSE06, which adds 0.35 eV, while those at −4 aren't, in much the same structure. So it may be stable, and its energy and levels aren't settled. Whether a charge more negative than −1 is stable isn't known, since that turns on an energy that this method can't give. The hybrid ran only on its structures, so a level beside a charge of −4 isn't settled here either.", "A charge of −3 isn't counted, since its last carriers may belong to the host, and stay near the defect only in so small a cell. But it may be a real state of the defect.", "As the Fermi level rises through the gap, the defect's charge seems to go from +2 to +1, then 0, then −1, then −3. (+2/+1) isn't settled, and came out 4.46 eV above the valence-band top and 1.66 eV below the conduction-band bottom. (+1/0) isn't settled, and came out 4.89 eV above the valence-band top and 1.23 eV below the conduction-band bottom. (0/−1) isn't settled, and came out 5.08 eV above the valence-band top and 1.04 eV below the conduction-band bottom. (−1/−3) isn't settled, and came out 5.27 eV above the valence-band top and 0.86 eV below the conduction-band bottom. It takes more than one electron at once (negative U), and there the charge −2 lies 0.11 eV higher.", "Counting from the valence-band top, the study from r²SCAN's energies, in HSE06's gap of 5.0 eV, has (+2/+1) at 3.88 eV; (+1/0) at 3.99 eV; (0/−1) at 4.14 eV; (−1/−4) at 4.69 eV. That puts (+2/+1) 1.08 eV, (+1/0) 0.97 eV, (0/−1) 0.82 eV and (−1/−4) 0.27 eV below HSE06's conduction-band bottom. Not all of that study's levels are settled.", "At a charge of +2, it has 6 O at 1.99 Å, where Ga had 6 O at 1.98 Å. At a charge of +1, with one unpaired electron and 71% of the atoms' spin on one Nb, it has 6 O at 1.99 to 2.02 Å, where Ga had 6 O at 1.98 Å. At a charge of 0, with two unpaired electrons and 54% of the atoms' spin on one Nb, it has 6 O at 2.03 Å, where Ga had 6 O at 1.98 Å. At a charge of −1, with three unpaired electrons and 45% of the atoms' spin on one Nb, it has 6 O at 2.04 Å, where Ga had 6 O at 1.98 Å. At a charge of −3, with one unpaired electron and 75% of the atoms' spin on four Nb, it has 6 O at 2.04 Å, where Ga had 6 O at 1.98 Å.", "At a charge of −3, DD-RSH-CAM leaves a force of 2.4 eV/Å, net of any in the perfect cell, on an atom, so that state might gain up to some tenths of an eV by relaxing.", "Where Nb has a partly filled d or f shell, its levels are less sure, since its structures and spins come from semilocal functionals, and a hybrid too can misplace such a shell. At a charge of −3 the host's own atoms have taken moments in the hybrid, which the runs without spin lack. That can make it far too stable, so these levels and energies can't be trusted."]}, "run_times": {"this_property": ["Our DFT code, r²SCAN DFPT permittivity and Born charges with their ground state (10 atoms, 4×4×4 k-mesh, further k-points of its own for the field's response): 17 s on 4 vCPUs (AMD EPYC).", "Our DFT code, RPA@r²SCAN dielectric matrix at one q-point with its ground state (10 atoms, 4 k-points, 1,101 empty bands, 150 eV screening cutoff): 14 s on 16 vCPUs (AMD EPYC).", "Our DFT code, DD-RSH-CAM single point (10 atoms, 4×4×4 k-mesh): 18 s on 16 vCPUs (AMD EPYC).", "Our DFT code, DD-RSH-CAM's screened stand-in single point with band energies (10 atoms, 4×4×4 k-mesh, bands at 4 k-points): 45 s on 16 vCPUs (AMD EPYC).", "Our DFT code, r²SCAN single point (10 atoms, 4×4×4 k-mesh): 7 s on 4 vCPUs (AMD EPYC).", "Our DFT code, HSE06 single point with band energies (10 atoms, 4×4×4 k-mesh, bands at 4 k-points): 27 s on 16 vCPUs (AMD EPYC).", "Our DFT code, r²SCAN single point with band energies (10 atoms, 6×6×6 k-mesh, bands at 4 k-points): 10 s on 4 vCPUs (AMD EPYC).", "Our DFT code, r²SCAN DFPT Γ-point phonons, permittivity and Born charges with their ground state (10 atoms, 4×4×4 k-mesh, further k-points of its own for the field's response): 14 s on 16 vCPUs (AMD EPYC).", "pydefect, finite-size charge corrections, 33 runs: 2 to 3 s each on 4 vCPUs (AMD EPYC), summing to 68 s.", "Its runs, timed or not, include those on the perfect crystal, and the semilocal search for the defect's structures."]}}